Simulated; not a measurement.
{"formula": "K3Bi3SnS8", "space_group": "R-3m", "property": "electric field gradients and quadrupole couplings", "method": {"name": "r²SCAN+rVV10", "program": "dft", "known_error": "In our tests on 74 crystals, 83 quadrupole couplings of various elements lay typically 10% from the measured ones, and within 25% four times in five, though small ones can be far off."}, "notes": ["The gradients are for atoms at rest. Vzz is the tensor's principal value of largest size. A coupling is the size of eQVzz/h, for the isotope's tabulated quadrupole moment Q (Stone, IAEA, INDC(NDS)-0833, 2021, and for Bi arXiv:2503.19488). A site's number counts its element's sites in the structure's order. The gradients are calculated with harder PAW data than usual, which can change the gradients at elements other than Bi by about a tenth.", "Spin–orbit coupling is left out, which can move the gradients at and beside Bi and Sn. In our tests it moved some heavy elements' by next to nothing, and Bi's in Bi₂Se₃ by over half."], "caution": "The crystal's structure or ground state is in some doubt; see the notes after the results.", "structure": {"cell": {"a": 8.027, "c": 22.472}, "sites": [["K", "9d", 0.5, 0, 0.5], ["Bi", "9e", 0.5, 0, 0], ["Sn", "3a", 0, 0, 0], ["S", "6c", 0, 0, 0.262], ["S", "18h", 0.1532, 0.8468, 0.0663]], "relaxed_in": "r²SCAN+rVV10", "starting_structure": "a calculated one from the Alexandria database"}, "values": {"sites": {"K": {"Vzz_1e21_V_per_m2": -1.99, "asymmetry": 0.03, "isotope": "39K", "quadrupole_coupling_size_MHz": 2.91, "highest_NQR_line_MHz": 1.45}, "Bi": {"Vzz_1e21_V_per_m2": 3.62, "asymmetry": 0.67, "Vzz_axis": "at 63° to its shortest bond (to S)", "isotope": "209Bi", "quadrupole_coupling_size_MHz": 37.0, "highest_NQR_line_MHz": 5.93}, "Sn": {"Vzz_1e21_V_per_m2": 1.19, "asymmetry": 0.0}, "S1": {"Vzz_1e21_V_per_m2": 0.37, "asymmetry": 0.0, "isotope": "33S", "quadrupole_coupling_size_MHz": 0.615, "highest_NQR_line_MHz": 0.307}, "S2": {"Vzz_1e21_V_per_m2": 6.0, "asymmetry": 0.14, "isotope": "33S", "quadrupole_coupling_size_MHz": 10.1, "highest_NQR_line_MHz": 5.05}}}, "ground_state": {"method": "r²SCAN+rVV10", "program": "dft", "energy_above_hull_meV_per_atom": 12, "magnetic_order": "none"}, "notes_on_the_results": {"notes": ["By Löwdin's projections, Bi's p orbital along the axis of Vzz holds 0.71 electrons, and the two across it 0.71 each on average. These counts move charge from anions to cations, so they compare only between sites with like neighbours, and to about 0.03 electron. In our tests an imbalance of under 0.2 electron followed the gradient poorly.", "The remaining notes are on the crystal's structure and ground state.", "Spin–orbit coupling narrows the gap in r²SCAN+rVV10 little, if at all. In our tests on such compounds of Pb, Bi or Po, that gap was typically 20 to 30% narrower than HSE06's, which may itself be too wide."]}, "run_times": {"this_property": ["r²SCAN+rVV10 single point with electric field gradients (15 atoms, 100 k-points, 800 eV cutoff): 67 s on 4 vCPUs (Intel Xeon).", "r²SCAN+rVV10 single point (15 atoms, 100 k-points): 28 s on 4 vCPUs (Intel Xeon).", "Together these used 6.3 vCPU-minutes."]}}